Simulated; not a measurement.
{"formula": "PbSn3Te4", "space_group": "Cmmm", "property": "surface energy and band edges", "of": {"face": "(1 1 0)", "termination": "half a plane of PbSn, with 2 Te at 1.87 Å beneath it as cut"}, "method": {"name": "r²SCAN+rVV10 on a slab, with HSE06 for the band edges that are marked so", "program": "dft", "known_error": "In our tests on ten faces, ionisation energies were on average 0.4 eV off in HSE06 and 0.8 in r²SCAN, and up to 1.1 and 1.7 too low (MgO), and seven faces' affinities 0.3 and 0.4 eV off on average, and up to 0.9 and 1.2; the surface energy is untested."}, "notes": ["The cut leaves half of one plane on each side, and a face that ends in a whole plane can have very different values.", "The cut breaks 8.5 Pb–Te (3.22 Å) and 8.5 Sn–Te (3.19 Å) bonds per nm², for the two new faces together.", "The slab is bare and stoichiometric. A learned potential (PET-OMat) chose its cut and starting positions, from which r²SCAN+rVV10 relaxed it, with its middle held. A reconstruction may have been missed.", "The remaining notes are on the crystal's structure and ground state.", "Without spin–orbit coupling, the gap in r²SCAN+rVV10 of a compound of Pb, Bi or Po can be far wider than the real one, as it is in PbTe and Bi₂Te₃.", "With spin–orbit coupling a gap in r²SCAN+rVV10 is usually too narrow, so it needn't be nearer the real one than the gap without."], "caution": "Some of these results are doubtful; see the notes after them.", "values": {"surface_energy_J_per_m2": 0.43, "ionisation_energy_eV": 3.56, "electron_affinity_eV": 3.46, "ionisation_energy_hse06_eV": 3.6, "electron_affinity_hse06_eV": 3.36, "gap_at_face_eV": 0.1, "tensile_surface_stress_averaged_over_directions_N_per_m": 0.1, "outer_atoms_move_out_from_slab_middle_A": {"Sn": -0.41, "Pb": -0.32}}, "structure": {"cell": {"a": 9.016, "b": 12.749, "c": 4.507}, "sites": [["Pb", "2a", 0, 0, 0], ["Sn", "2b", 0.5, 0, 0], ["Sn", "4f", 0.25, 0.25, 0.5], ["Te", "4h", 0.2554, 0, 0.5], ["Te", "4i", 0, 0.2526, 0]], "relaxed_in": "r²SCAN+rVV10", "starting_structure": "a calculated one from the Alexandria database", "slab": {"atoms": 48, "thickness_A": 22.1, "surface_cell": {"a": 7.81, "b": 9.01, "gamma": 90.0}}}, "ground_state": {"method": "r²SCAN+rVV10", "program": "dft", "energy_above_hull_meV_per_atom": 5, "magnetic_order": "none"}, "notes_on_the_results": {"notes": ["The values leave out spin–orbit coupling, which takes the crystal's gap from 0.10 to 0.00 eV, and can move both band edges. If it inverts the bands, the real face may have states that cross the gap."]}, "run_times": {"this_property": ["The learned potential PET-OMat, first guess at the structure, which DFT may not use (8 atoms): 8 s on 4 vCPUs (AMD EPYC).", "The learned potential PET-OMat, screening and relaxations of candidate slabs, 3 runs (at most 128 atoms): from 38 s (1 face) to 2.6 min (13 faces) on 16 vCPUs (AMD EPYC), summing to 4.1 min.", "r²SCAN+rVV10 relaxation in a fixed cell, 7 runs (cell with vacuum): from 13 s (16 atoms, 15 k-points, 4 steps) to 45 s (48 atoms, 9 k-points, 5 steps) on 16 vCPUs (AMD EPYC), summing to 3.6 min.", "r²SCAN+rVV10 single point, 8 runs: from 9 s (16 atoms, 80 k-points) to 72 s (48 atoms, 16 k-points, cell with vacuum) on 16 vCPUs (AMD EPYC), summing to 3.9 min.", "r²SCAN+rVV10 single point, 6 runs: from 11 s (8 atoms, 176 k-points) to 48 s (16 atoms, 28 k-points, cell with vacuum) on 4 vCPUs (AMD EPYC), summing to 2.4 min.", "r²SCAN+rVV10 single point with band energies, 3 runs (cell with vacuum): from 35 s (24 atoms, 28 k-points, bands at 18 k-points) to 2.0 min (48 atoms, 16 k-points, bands at 14 k-points) on 16 vCPUs (AMD EPYC), summing to 3.4 min.", "r²SCAN+rVV10 single point with band energies, 2 runs (8 atoms, bands at 1 k-point): 8 s (54 k-points) and 9 s (105 k-points) on 4 vCPUs (AMD EPYC).", "HSE06 single point with band energies, 4 runs (8 atoms, 54 k-points): from 23 s to 29 s (both of those: bands at 4 k-points) on 16 vCPUs (AMD EPYC), summing to 1.7 min.", "HSE06 single point, 3 runs (cell with vacuum): from 4.2 min (16 atoms, 8 k-points) to 33 min (32 atoms, 4 k-points) on 16 vCPUs (AMD EPYC), summing to 58 min.", "Together these used 20 vCPU-hours.", "These runs were for 4 cuts of its faces together."]}}